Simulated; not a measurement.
{"formula": "Sr2ScPt4Ge3", "space_group": "P-4m2", "property": "plasma frequency and Fermi velocity", "method": {"name": "r²SCAN", "program": "The DFT code and BoltzTraP2 26.3.1", "known_error": "In our tests on 28 metals, its plasma frequencies missed the measured ones by 13% in the median and were mostly too high, most of all in the magnets Fe and FeSn, at 1.7 and 2.6 times the measured."}, "notes": ["BoltzTraP2 interpolated the bands from 252 irreducible k-points. The sums over the Fermi surface are at 300 K, without spin–orbit coupling. The plasma frequency is Drude's, unscreened. All electrons are taken to have one mean free path λ, which isn't calculated. Correlations that make electrons heavier are left out."], "structure": {"cell": {"a": 4.335, "c": 10.758}, "sites": [["Sr", "2g", 0, 0.5, 0.2614], ["Sc", "1a", 0, 0, 0], ["Pt", "1c", 0.5, 0.5, 0.5], ["Pt", "1d", 0, 0, 0.5], ["Pt", "2g", 0, 0.5, 0.8555], ["Ge", "1b", 0.5, 0.5, 0], ["Ge", "2g", 0, 0.5, 0.6235]], "relaxed_in": "r²SCAN", "starting_structure": "a calculated one from the Alexandria database"}, "values": {"plasma_frequency_eV": 3.59, "rms_fermi_velocity_1e5_m_per_s": 4.99, "resistivity_times_mean_free_path_1e-16_ohm_m2": 19.5, "lowest_plasma_frequency_eV": 2.66, "highest_plasma_frequency_eV": 3.98, "resistivity_times_mean_free_path_along_best_axis_1e-16_ohm_m2": 15.8, "resistivity_times_mean_free_path_along_worst_axis_1e-16_ohm_m2": 36.3}, "ground_state": {"method": "r²SCAN", "program": "dft", "energy_above_hull_meV_per_atom": 74, "magnetic_order": "none"}, "notes_on_the_results": {"notes": ["The plasma frequency is 3.98 eV in the ab plane and 2.66 along c, with a root mean square of 3.59. On their own k-mesh, these sums have 0.40 states per eV and atom at the Fermi level.", "The resistivity times λ is 15.8 × 10⁻¹⁶ Ω m² in the ab plane and 36.3 along c, with a harmonic mean of 19.5."]}, "run_times": {"this_property": ["r²SCAN single point with band energies (10 atoms, 256 k-points, bands at 50 k-points): 28 s on 4 vCPUs (AMD EPYC).", "r²SCAN single point with band energies, 4 runs (10 atoms, 256 k-points): from 13 s (bands at 105 k-points) to 52 s (bands at 320 k-points) on 16 vCPUs, summing to 1.9 min.", "BoltzTraP2, band interpolation and Boltzmann transport, 3 runs (10 atoms, 7 bands): from 5 s (50 irreducible k-points) to 6 s (252 irreducible k-points) on 4 vCPUs (AMD EPYC), summing to 16 s.", "Together these used 34 vCPU-minutes."]}}